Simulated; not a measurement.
{"formula": "PdGa", "space_group": "P2_13", "property": "core-level shift in X-ray photoemission", "of": {"line": "Pd 3d", "reference": "palladium, in space group 225"}, "method": {"name": "r²SCAN without spin–orbit coupling, with a core electron lifted to the Fermi level on one atom in a supercell of 32 atoms, and the valence electrons relaxed (ΔSCF). Our own script subtracts the reference crystal's result", "program": "VASP 6.6.1", "known_error": "In our tests on 43 lines of metals it missed the measured shifts by 0.3 eV on average, and Pd's and Pt's in intermetallics were about 0.6 too high."}, "notes": ["A positive shift is a higher binding energy than the reference's. The initial-state part is from the level's depth in the ground state, and the screening part is positive where the hole is screened less well than in the reference. Satellites, vibrations and surfaces are left out.", "The level's depth is from the crystal's own cell, and the screening part from two runs of the supercell with the same settings, with the hole and without. There the hole's atom is a species of its own, and the others may have softer PAW files.", "The reference was calculated at its measured structure."], "caution": "The crystal's structure or ground state is in some doubt; see the notes after the results.", "structure": {"cell": {"a": 4.905}, "sites": [["Pd", "4a", 0.3581, 0.3581, 0.3581], ["Ga", "4a", 0.6571, 0.6571, 0.6571]], "relaxed_in": "r²SCAN", "starting_structure": "a measured one from the Crystallography Open Database"}, "values": {"binding_energy_from_the_fermi_level_eV": 336.61, "binding_energy_shift_eV": 1.53, "initial_state_part_eV": 0.83, "screening_part_eV": 0.7, "counted_from": "the Fermi level", "reference_counted_from": "the Fermi level"}, "measured": ["The measured binding energy of the core level of its Pd atoms is 336 eV, for the 3d5/2 line, counted from the Fermi level, by x-ray photoemission (quoted by McGuirk, thesis, 2014)."], "ground_state": {"method": "r²SCAN", "program": "our DFT code", "energy_above_hull_meV_per_atom": 0, "magnetic_order": "none"}, "notes_on_the_results": {"notes": ["The remaining notes are on the crystal's structure and ground state.", "Learned potentials relaxed some other structures of this formula and put them higher, and DFT didn't calculate them, so one may still be lower."]}, "run_times": {"this_property": ["VASP, r²SCAN ground state with its core levels, 2 runs: 15 s (1 atom, 24×24×24 k-mesh) and 89 s (8 atoms, 686 k-points) on 16 vCPUs.", "VASP, r²SCAN ΔSCF core-level binding energy from a ground state and a core-hole run, 2 runs (4×4×4 k-mesh): 4.9 min (27 atoms) and 5.6 min (32 atoms) on 16 vCPUs.", "Together these used 3.2 vCPU-hours.", "Its runs, timed or not, include those on its reference."]}}